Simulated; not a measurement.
{"formula": "Ho4RuBr5", "space_group": "P4_2/nnm", "property": "Mössbauer parameters", "of": {"nucleus": "99Ru"}, "method": {"name": "r²SCAN+rVV10", "program": "our DFT code", "known_error": "In our tests its isomer shifts missed 11 measured ones by 0.06 mm/s on average, of a range of 1.9."}, "notes": ["The parameters are for atoms at rest. Velocities are for the γ ray of 89.4 keV. The coupling is eQVzz, for the excited level's tabulated quadrupole moment Q of +231 mb (Stone, IAEA, INDC(NDS)-0833, 2021).", "The isomer shift is against Ru metal, from the density at the nucleus by a straight line that is fitted to the measured shifts of 11 sites. Four of those are complex ions, which we calculated in salts of our own choice. We haven't compared this nucleus's calculated couplings with measured ones. Any hyperfine field from the 4f moments of Ho is left out.", "The remaining notes are on the crystal's structure and ground state.", "Ho is calculated as trivalent, with its 4f electrons held in the core, so their moment and levels are left out. Its PAW file is pslibrary's, regenerated with an added f projector that was set by agreement with VASP."], "caution": "The crystal's structure or ground state is in some doubt; see the notes after the results.", "values": {"sites": {"Ru": {"isomer_shift_mm_per_s": 0.22, "quadrupole_coupling_mm_per_s": -0.06, "Vzz_1e21_V_per_m2": -0.83, "asymmetry": 0.34, "Vzz_axis": "at 61° to its shortest bond (to Ho)"}}}, "structure": {"origin_choice": 2, "cell": {"a": 11.569, "c": 16.836}, "sites": [["Ho", "8m", 0.1176, 0.8824, 0.3435], ["Ho", "8m", 0.1366, 0.8634, 0.0216], ["Ho", "16n", 0.0805, 0.1331, 0.8267], ["Ru", "8m", 0.1471, 0.8529, 0.1797], ["Br", "8k", 0.1198, 0.1198, 0], ["Br", "8m", 0.1126, 0.8874, 0.838], ["Br", "8m", 0.122, 0.878, 0.5215], ["Br", "16n", 0.124, 0.1509, 0.3396]], "relaxed_in": "r²SCAN+rVV10", "starting_structure": "a calculated one from the Materials Project"}, "ground_state": {"method": "r²SCAN+rVV10", "program": "our DFT code", "energy_above_hull_meV_per_atom": 0, "magnetic_order_without_4f_moments": "none"}, "notes_on_the_results": {"notes": ["By Löwdin's projections, Ru's d orbitals hold 7.34 electrons, and dxy + dx²−y² − (dxz + dyz)/2 − dz² is +0.04, with z along the axis of Vzz. These counts move charge from anions to cations, so they compare only between sites with like neighbours, and to about 0.03 electron. A positive imbalance makes Vzz more positive, but uneven p orbitals, which aren't counted, often outweigh it.", "The remaining notes are on the crystal's structure and ground state.", "In r²SCAN+rVV10, a gap as narrow as this crystal's is often half the real one, or less."]}, "run_times": {"this_property": ["Our DFT code, r²SCAN+rVV10 single point with electric field gradients (80 atoms, 36 k-points): 3.5 min on 16 vCPUs (Intel Xeon).", "Our DFT code, r²SCAN+rVV10 single point (80 atoms, 36 k-points): 5.2 min on 16 vCPUs (Intel Xeon).", "Together these used 2.3 vCPU-hours."]}}